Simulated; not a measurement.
{"material": "amorphous SiO₂/largely crystalline HfO₂ with an oxide layer of La, at 3.6×10¹⁴ cations/cm²", "family": "thinner and thicker dipole layers between amorphous silica and largely crystalline hafnia", "design": {"dopant": "La", "codopant": null, "share": 50, "cations": 4}, "added_cations_1e14_per_cm2": {"La": 3.63}, "method": "Learned potentials made this structure. NEP89 quenched the two films, and PET-MAD relaxed them, and then, with every mass set to 25 u, melted the middle of the stack at 5000 K, held it at 3200 K for 4.5 ps, cooled it to 1400 K in 9 ps and then to 100 K, and relaxed it. r²SCAN at 500 eV (PAW, Γ point, dipole correction) then relaxed it for up to 12 steps, towards 0.12 eV/Å. Atoms tagged 0 stayed where the potentials put them, and those tagged 2 moved as one body. The undoped stacks' and crystalline oxides' values were calculated beforehand in the DFT code, with the same PAW files. A threshold shift is the vacuum step of a blank, which is the same stack with a layer of HfO₂, less this stack's. The blank's layer has as many cations as this one. What HSE06 adds to the blank is taken from a blank with eight. No cell was tested for whether bonds still join the silica to the hafnia.", "check_against_measurements": "At this dose the method failed its check. With La, Al and Y, mean shifts from the blank were 0.165 V off, where predicting no shift gives 0.166, though the three came out in the measured order. From the stack with no layer, which wasn't the check's zero, they were 0.05 V off. The measured values were interpolated or scaled from other doses, and the other elements and quantities are unchecked at this one. Measured with La alone, in other stacks: −55 mV for each 10¹⁴/cm² (Suarez-Segovia et al., IEEE Electron Device Letters), and −0.35 V from a cap of unknown dose (Sato et al., VLSI Symposium 2008).", "limits": "There is no silicon channel, gate metal or fixed charge, and the layer was put at the interface by hand. The potentials have no explicit long-range electrostatics. PET-MAD's energies favour large dipoles more than r²SCAN's do, so it probably exaggerates differences between layers. The slab's free faces can set its gap. The melt's height is fixed by an assumed volume for each oxide, which the added thickness mostly repeats.", "note": "This is one small glass. Its step scatters from glass to glass by 0.6 to 1.2 V, depending on the layer, so only the mean of many is a prediction. A state's shares are as the DFT code divides it among the atoms, and another division would give other shares.", "zero_of_the_shifts": "The blank only adds HfO₂ to HfO₂, which should shift nothing, yet its vacuum step lies 0.21 ± 0.05 V from that of the stack with no layer, for an unknown cause. So the zero of these shifts is unsure by about that much, and those from the blank were mostly more negative than the measured ones.", "threshold_shift_of_all_cells_V": {"mean": -0.358, "standard_error": 0.069, "cells": 128, "mean_from_the_stack_with_no_layer": -0.145}, "r2SCAN": {"vacuum_step_hafnia_less_silica_eV": -1.727, "slab_gap_eV": 3.847, "highest_filled_state_shares": {"Si": 0.03, "O": 0.95, "Hf": 0.0, "La": 0.02}, "lowest_empty_state_shares": {"Si": 0.0, "O": 0.39, "Hf": 0.6, "La": 0.0}, "threshold_shift_V": 1.061, "largest_force_left_eV_per_angstrom": 0.171, "dopants": {"La": {"effective_coordination_number": 4.58, "oxygen_bond_angstrom": 2.376, "share_of_its_oxygens_on_Si": 0.89, "share_of_its_oxygens_on_Hf": 0.22}}, "Si_O_Si_bridges": 38, "oxygens_on_one_Si": 20, "O_O_bonds": 0}, "structure_from_the_learned_potentials": {"cell_angstrom": [10.5, 10.5, 28.0], "elements": "Si O Si O O O O O O Si O O Si O O O Si O O O Si O O O Si O O O O O Si O Si Si Si Si Si Si O O O O O Si Si O O O Si O O Si O Si Si O O Si O Si O O O O Si O O O O O Si O O O O Hf O O O O Hf O O Hf O Hf Hf O O O O O Hf O Hf O Hf O Hf Hf Hf O Hf O Hf O Hf O Hf O O Hf O O Hf O Hf O O O O O O Hf Hf Hf Hf O O O O Hf O O O O O O O O O Hf O O O O La O La O O La La O", "tags": "1101011001111011100000001111101011110001110010010010100110011011100100011222211212221212111121121112121222112221121122111211122112222222111122121111111111", "positions_angstrom": [[0.154, 5.587, 15.731], [7.72, 2.489, 15.409], [9.562, 9.841, 6.503], [0.107, 9.602, 11.998], [8.583, 8.67, 5.895], [10.495, 1.912, 15.618], [2.077, 0.901, 11.787], [3.155, 3.699, 8.058], [9.185, 4.072, 5.798], [6.068, 5.522, 15.829], [3.157, 1.025, 9.411], [2.56, 9.039, 12.871], [7.392, 7.956, 9.817], [2.905, 9.26, 7.791], [4.72, 9.691, 9.965], [5.674, 3.36, 9.703], [3.263, 9.897, 9.264], [1.441, 1.63, 7.494], [7.373, 2.01, 5.978], [2.531, 6.176, 7.508], [7.741, 3.559, 6.429], [5.068, 5.57, 7.788], [2.299, 7.861, 5.568], [6.284, 1.317, 8.249], [5.742, 10.12, 11.207], [1.422, 2.825, 9.836], [8.815, 7.523, 10.362], [5.626, 4.962, 14.442], [8.557, 3.144, 12.871], [8.574, 0.166, 7.52], [5.878, 6.476, 11.933], [7.752, 3.458, 8.085], [4.066, 8.452, 13.234], [6.958, 2.533, 9.142], [4.632, 4.113, 10.645], [8.941, 1.376, 15.377], [7.122, 0.737, 6.993], [2.515, 6.272, 5.891], [0.587, 4.054, 7.514], [5.123, 9.494, 12.584], [6.183, 1.078, 11.757], [3.712, 5.273, 9.955], [2.121, 0.061, 5.59], [1.067, 1.28, 5.925], [9.93, 4.013, 13.126], [4.037, 5.784, 5.414], [10.129, 0.573, 5.591], [2.135, 9.246, 10.243], [3.575, 5.255, 8.342], [0.416, 9.106, 7.015], [5.521, 4.824, 11.804], [7.108, 8.424, 6.594], [0.695, 2.973, 13.153], [5.492, 5.781, 6.228], [1.964, 9.177, 6.465], [6.149, 7.025, 10.395], [7.143, 9.442, 10.634], [1.657, 3.068, 8.23], [7.347, 8.009, 8.154], [2.565, 1.949, 10.603], [10.135, 5.235, 12.114], [6.373, 9.893, 6.435], [4.45, 7.05, 12.52], [9.816, 4.783, 14.619], [1.657, 9.736, 11.706], [0.985, 2.749, 5.216], [1.237, 5.369, 5.342], [8.091, 2.069, 10.141], [6.233, 7.219, 5.962], [6.572, 4.59, 5.902], [0.334, 4.105, 5.913], [7.177, 6.768, 12.794], [8.692, 0.896, 16.971], [2.256, 8.115, 20.964], [0.493, 3.182, 22.779], [4.005, 7.001, 21.25], [5.751, 5.595, 20.765], [2.41, 6.904, 17.25], [3.99, 1.448, 19.052], [7.509, 0.375, 22.716], [5.714, 10.474, 18.666], [4.001, 3.186, 22.777], [0.5, 0.373, 22.721], [3.999, 1.75, 21.252], [7.405, 6.418, 15.924], [0.505, 6.998, 21.257], [9.233, 5.133, 18.75], [7.497, 3.184, 22.775], [7.349, 4.166, 18.962], [0.529, 6.807, 19.106], [0.592, 7.083, 15.296], [9.773, 6.1, 17.067], [9.247, 4.334, 22.352], [8.823, 0.411, 14.13], [5.582, 5.328, 18.693], [2.243, 0.338, 20.767], [9.188, 10.388, 18.674], [4.1, 8.394, 14.846], [7.43, 2.65, 17.513], [2.247, 4.333, 22.352], [2.24, 0.149, 18.558], [5.749, 2.866, 20.957], [0.611, 7.977, 17.293], [3.998, 5.625, 22.718], [0.495, 1.748, 21.25], [4.011, 8.434, 22.779], [7.465, 7.911, 17.312], [0.637, 4.227, 18.95], [5.75, 4.335, 22.346], [7.505, 8.434, 22.776], [5.756, 8.118, 20.955], [3.892, 8.246, 16.81], [1.281, 4.529, 16.393], [9.248, 5.594, 20.771], [2.246, 5.536, 18.681], [2.313, 1.704, 17.06], [9.258, 9.586, 22.348], [9.258, 8.116, 20.963], [3.816, 4.188, 18.312], [0.433, 1.477, 18.977], [7.464, 9.372, 18.95], [0.51, 8.431, 22.784], [2.108, 9.418, 16.797], [4.161, 2.586, 17.065], [0.574, 2.834, 17.426], [7.5, 1.75, 21.246], [5.758, 9.583, 22.347], [7.444, 6.657, 18.906], [3.922, 9.437, 18.586], [5.752, 0.341, 20.765], [7.496, 5.627, 22.724], [7.505, 7.001, 21.251], [4.002, 0.375, 22.72], [2.246, 2.862, 20.967], [9.254, 0.341, 20.76], [2.241, 5.59, 20.769], [9.221, 3.551, 17.436], [0.537, 9.474, 18.795], [4.038, 6.6, 19.227], [5.756, 1.398, 17.188], [0.499, 5.623, 22.729], [2.256, 9.584, 22.352], [7.517, 1.422, 19.146], [9.247, 2.868, 20.958], [3.999, 2.503, 15.086], [5.144, 6.431, 16.9], [1.985, 1.669, 14.322], [3.646, 2.962, 11.31], [6.258, 2.974, 13.528], [5.978, 4.12, 16.856], [9.219, 8.811, 17.131], [8.813, 0.877, 11.792], [9.383, 7.25, 12.526], [5.846, 9.052, 17.035]]}, "structure_after_r2SCAN": {"cell_angstrom": [10.5, 10.5, 28.0], "elements": "Si O Si O O O O O O Si O O Si O O O Si O O O Si O O O Si O O O O O Si O Si Si Si Si Si Si O O O O O Si Si O O O Si O O Si O Si Si O O Si O Si O O O O Si O O O O O Si O O O O Hf O O O O Hf O O Hf O Hf Hf O O O O O Hf O Hf O Hf O Hf Hf Hf O Hf O Hf O Hf O Hf O O Hf O O Hf O Hf O O O O O O Hf Hf Hf Hf O O O O Hf O O O O O O O O O Hf O O O O La O La O O La La O", "tags": "1101011001111011100000001111101011110001110010010010100110011011100100011222211212221212111121121112121222112221121122111211122112222222111122121111111111", "positions_angstrom": [[-0.633, 5.035, 15.662], [6.86, 1.9, 15.285], [9.562, 9.841, 6.503], [0.072, 9.839, 12.265], [8.583, 8.67, 5.895], [9.622, 1.437, 15.564], [2.108, 0.883, 11.776], [3.155, 3.699, 8.058], [9.185, 4.072, 5.798], [5.104, 4.951, 15.704], [3.227, 1.005, 9.415], [2.417, 8.821, 12.54], [7.321, 7.917, 9.815], [2.905, 9.26, 7.791], [4.34, 9.372, 10.126], [5.615, 3.366, 9.615], [3.071, 9.884, 9.263], [1.441, 1.63, 7.494], [7.373, 2.01, 5.978], [2.531, 6.176, 7.508], [7.741, 3.559, 6.429], [5.068, 5.57, 7.788], [2.299, 7.861, 5.568], [6.284, 1.317, 8.249], [5.432, 9.903, 11.234], [1.446, 2.8, 9.835], [8.755, 7.655, 10.452], [4.665, 4.506, 14.283], [7.718, 2.796, 12.83], [8.574, 0.166, 7.52], [5.816, 6.363, 11.901], [7.752, 3.458, 8.085], [3.828, 8.222, 13.126], [6.925, 2.542, 9.128], [4.623, 4.109, 10.602], [8.11, 0.828, 15.28], [7.122, 0.737, 6.993], [2.515, 6.272, 5.891], [0.587, 4.054, 7.514], [4.975, 9.308, 12.705], [5.746, 0.924, 11.597], [3.688, 5.279, 9.954], [2.121, 0.061, 5.59], [1.067, 1.28, 5.925], [9.144, 3.546, 13.053], [4.037, 5.784, 5.414], [10.129, 0.573, 5.591], [1.698, 9.45, 10.05], [3.575, 5.255, 8.342], [0.416, 9.106, 7.015], [5.532, 4.728, 11.777], [7.108, 8.424, 6.594], [-0.268, 2.319, 12.916], [5.492, 5.781, 6.228], [1.964, 9.177, 6.465], [6.171, 6.87, 10.368], [6.85, 9.35, 10.588], [1.657, 3.068, 8.23], [7.347, 8.009, 8.154], [2.593, 1.924, 10.591], [9.495, 4.826, 12.167], [6.373, 9.893, 6.435], [4.332, 6.884, 12.383], [9.117, 4.109, 14.613], [1.52, 9.79, 11.612], [0.985, 2.749, 5.216], [1.237, 5.369, 5.342], [8.0, 2.04, 10.16], [6.233, 7.219, 5.962], [6.572, 4.59, 5.902], [0.334, 4.105, 5.913], [7.014, 6.724, 12.878], [7.814, 0.322, 16.846], [1.348, 7.501, 20.818], [-0.414, 2.568, 22.633], [3.097, 6.387, 21.104], [4.843, 4.981, 20.619], [1.54, 6.412, 17.128], [3.103, 0.84, 18.925], [6.602, -0.239, 22.57], [4.847, 9.882, 18.52], [3.093, 2.572, 22.631], [-0.408, -0.242, 22.576], [3.091, 1.136, 21.106], [6.487, 5.744, 15.931], [-0.403, 6.384, 21.111], [8.3, 4.574, 18.599], [6.589, 2.57, 22.629], [6.405, 3.588, 18.794], [-0.352, 6.258, 18.964], [-0.225, 6.511, 15.122], [8.929, 5.574, 16.931], [8.34, 3.72, 22.206], [8.15, -0.121, 14.025], [4.641, 4.74, 18.541], [1.336, -0.276, 20.621], [8.309, 9.812, 18.536], [3.5, 8.011, 14.694], [6.527, 2.071, 17.365], [1.339, 3.719, 22.206], [1.377, -0.413, 18.408], [4.841, 2.252, 20.811], [-0.247, 7.456, 17.18], [3.09, 5.011, 22.572], [-0.413, 1.134, 21.104], [3.104, 7.819, 22.633], [6.625, 7.331, 17.196], [-0.298, 3.677, 18.88], [4.842, 3.721, 22.2], [6.597, 7.82, 22.631], [4.848, 7.504, 20.809], [3.037, 7.722, 16.616], [0.492, 4.053, 16.443], [8.34, 4.98, 20.625], [1.335, 4.972, 18.505], [1.406, 1.156, 16.975], [8.35, 8.972, 22.202], [8.351, 7.502, 20.817], [2.904, 3.599, 18.191], [-0.477, 0.897, 18.864], [6.603, 8.779, 18.822], [-0.398, 7.817, 22.638], [1.237, 8.897, 16.602], [3.27, 2.01, 16.908], [-0.306, 2.294, 17.378], [6.593, 1.136, 21.1], [4.85, 8.969, 22.201], [6.582, 6.084, 18.797], [3.039, 8.854, 18.404], [4.845, -0.273, 20.619], [6.588, 5.013, 22.578], [6.597, 6.387, 21.105], [3.094, -0.239, 22.574], [1.338, 2.248, 20.821], [8.346, -0.273, 20.614], [1.334, 4.976, 20.623], [8.325, 2.985, 17.334], [-0.323, 8.911, 18.653], [3.128, 6.004, 19.089], [4.861, 0.808, 17.05], [-0.409, 5.009, 22.583], [1.349, 8.97, 22.206], [6.618, 0.828, 18.999], [8.34, 2.254, 20.812], [3.054, 1.894, 14.969], [4.154, 5.84, 16.747], [1.022, 1.018, 14.233], [3.646, 2.962, 11.293], [5.481, 2.532, 13.388], [5.026, 3.516, 16.68], [8.357, 8.258, 16.983], [8.456, 0.656, 11.756], [9.233, 6.97, 12.582], [4.999, 8.444, 16.935]]}, "run_times": ["melt and quench of 2 cells with the learned potential PET-MAD, 64 runs (154 atoms): 1,943 to 4,357 s each on 4 vCPUs (AMD EPYC, Intel Xeon).", "r²SCAN relaxation, 128 runs (154 atoms): 103 to 865 s each on 16 vCPUs (AMD EPYC, Intel Xeon).", "HSE06 single point, 4 runs (154 atoms): 361 to 417 s each on 16 vCPUs (AMD EPYC)."]}